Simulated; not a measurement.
{"formula": "Y6AgGa5", "space_group": "Cmmm", "property": "plasma frequency and Fermi velocity", "method": {"name": "r²SCAN", "program": "The DFT code and BoltzTraP2 26.3.1", "known_error": "In our tests on 28 metals, its plasma frequencies missed the measured ones by 13% in the median and were mostly too high, most of all in the magnets Fe and FeSn, at 1.7 and 2.6 times the measured."}, "notes": ["BoltzTraP2 interpolated the bands from 2290 irreducible k-points. The sums over the Fermi surface are at 300 K, without spin–orbit coupling. The plasma frequency is Drude's, unscreened. All electrons are taken to have one mean free path λ, which isn't calculated. Correlations that make electrons heavier are left out."], "values": {"plasma_frequency_eV": 2.82, "rms_fermi_velocity_1e5_m_per_s": 4.0, "resistivity_times_mean_free_path_1e-16_ohm_m2": 27.6, "lowest_plasma_frequency_eV": 2.67, "highest_plasma_frequency_eV": 3.04, "resistivity_times_mean_free_path_along_best_axis_1e-16_ohm_m2": 25.0, "resistivity_times_mean_free_path_along_worst_axis_1e-16_ohm_m2": 30.7}, "structure": {"cell": {"a": 5.065, "b": 15.225, "c": 7.147}, "sites": [["Y", "4k", 0, 0, 0.2532], ["Y", "8n", 0, 0.3317, 0.2506], ["Ag", "2b", 0.5, 0, 0], ["Ga", "2c", 0.5, 0, 0.5], ["Ga", "4i", 0, 0.1604, 0], ["Ga", "4j", 0, 0.1657, 0.5]], "relaxed_in": "r²SCAN", "starting_structure": "a calculated one from the Alexandria database"}, "ground_state": {"method": "r²SCAN", "program": "dft", "energy_above_hull_meV_per_atom": 85, "magnetic_order": "none"}, "notes_on_the_results": {"notes": ["The plasma frequency is 3.04 eV along c, 2.74 along a and 2.67 along b, with a root mean square of 2.82. On their own k-mesh, these sums have 0.44 states per eV and atom at the Fermi level.", "The resistivity times λ is 25.0 × 10⁻¹⁶ Ω m² along c, 27.6 along a and 30.7 along b, with a harmonic mean of 27.6."]}, "run_times": {"this_property": ["r²SCAN single point with band energies, 10 runs (12 atoms, 160 k-points): from 7 s (bands at 60 k-points) to 30 s (bands at 320 k-points) on 16 vCPUs, summing to 3.0 min.", "BoltzTraP2, band interpolation and Boltzmann transport, 5 runs (12 atoms): from 3 s (7 bands, 136 irreducible k-points) to 36 s (8 bands, 2,290 irreducible k-points) on 4 vCPUs (AMD EPYC), summing to 57 s.", "Together these used 52 vCPU-minutes."]}}